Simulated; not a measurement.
{"formula": "Sr5Ca3Mn4Fe4O24", "space_group": "Cm", "property": "relaxed structure and formation energy", "method": {"name": "r²SCAN+U (U = 1.7 eV on Mn and 2.5 eV on Fe)", "program": "dft", "known_error": "On oxides and halides with a U in our tests, it missed measured formation enthalpies by 0.03 eV per atom and volumes by 1% on average. Its competing phases and elements may have used any of our builds. Put on one zero, their energies agreed within 0.13 meV per atom in nine of ten, but about one magnetic run in fifty ended in another state."}, "notes": ["A learned potential took the relaxation's first steps, and DFT finished it. No distortion of lower symmetry was looked for, except any that an order of spins or orbitals brings, so the crystal may be unstable against one.", "The hull is built from a list of measured and predicted phases of these elements, in the same method. Most of those were relaxed by a learned potential and then loosely by DFT, which in a few left the potential's cell as it was.", "The energies of the metals with a U, and of O₂, F₂ and Cl₂, each have a shift that is fitted to measured formation enthalpies.", "The states at the Fermi level are averaged over about 0.1 eV.", "A label such as Sr1 counts that element's sites, in the structure's order.", "The formation energy is relative to fcc Sr (ferromagnetic in r²SCAN, unlike the real metal; the moments lower that metal by about 8 meV per Sr atom), fcc Ca, Mn's fitted energy, Fe's fitted energy and O₂'s fitted energy.", "r²SCAN+U can choose the wrong magnetic order, or give one to a crystal that really has none."], "caution": "Some of these results are doubtful; see the notes after them.", "structure": {"cell": {"a": 10.816, "b": 10.743, "c": 7.58, "beta": 90.01}, "sites": [["Sr", "2a", 0.0011, 0, -0.0006], ["Sr", "2a", -0.0001, 0, 0.4979], ["Sr", "2a", 0.5, 0, 0], ["Sr", "4b", 0.2483, 0.2501, -0.0005], ["Ca", "2a", 0.4975, 0, 0.4968], ["Ca", "4b", 0.2494, 0.2482, 0.4967], ["Mn", "2a", 0.2499, 0, 0.252], ["Mn", "2a", 0.25, 0, 0.7457], ["Mn", "4b", 0.4994, 0.2492, 0.2518], ["Fe", "2a", 0.748, 0, 0.2516], ["Fe", "2a", 0.7475, 0, 0.7459], ["Fe", "4b", 0.4994, 0.2492, 0.7458], ["O", "2a", 0.2685, 0, -0.0009], ["O", "2a", 0.2296, 0, 0.4979], ["O", "2a", 0.7232, 0, 0.502], ["O", "2a", 0.7674, 0, 0.995], ["O", "4b", 0.1226, 0.3749, 0.2319], ["O", "4b", 0.1244, 0.3769, 0.7666], ["O", "4b", 0.1253, 0.1249, 0.2321], ["O", "4b", 0.1251, 0.1247, 0.7642], ["O", "4b", 0.3698, 0.3733, 0.7225], ["O", "4b", 0.3742, 0.1242, 0.7179], ["O", "4b", 0.3744, 0.1242, 0.2792], ["O", "4b", 0.3722, 0.3713, 0.2742], ["O", "4b", 0.5265, 0.2474, 0.4975], ["O", "4b", 0.4816, 0.2495, -0.0004]], "relaxed_in": "r²SCAN+U (U = 1.7 eV on Mn and 2.5 eV on Fe)", "before_relaxation": {"source": "a calculated one from the Materials Project", "space_group": "Cm", "cell": {"a": 10.989, "b": 10.989, "c": 7.754, "beta": 90}, "sites": [["Sr", "2a", 0, 0, 0], ["Sr", "2a", 0, 0, 0.4987], ["Sr", "2a", 0.4981, 0, 0.0001], ["Sr", "4b", 0.249, 0.249, 0.0001], ["Ca", "2a", 0.4977, 0, 0.4984], ["Ca", "4b", 0.2491, 0.2487, 0.4984], ["Mn", "2a", 0.2495, 0, 0.2509], ["Mn", "2a", 0.2497, 0, 0.747], ["Mn", "4b", 0.4989, 0.2493, 0.2511], ["Fe", "2a", 0.7484, 0, 0.2511], ["Fe", "2a", 0.7483, 0, 0.7472], ["Fe", "4b", 0.499, 0.2494, 0.7475], ["O", "2a", 0.2495, 0, 0.0005], ["O", "2a", 0.2524, 0, 0.4985], ["O", "2a", 0.7465, 0, 0.5023], ["O", "2a", 0.7483, 0, 0.996], ["O", "4b", 0.1218, 0.3735, 0.2559], ["O", "4b", 0.1252, 0.3769, 0.7433], ["O", "4b", 0.1263, 0.1262, 0.2537], ["O", "4b", 0.1274, 0.1245, 0.7452], ["O", "4b", 0.371, 0.3752, 0.7451], ["O", "4b", 0.3725, 0.1228, 0.7431], ["O", "4b", 0.3738, 0.1243, 0.2566], ["O", "4b", 0.3745, 0.3716, 0.2536], ["O", "4b", 0.4991, 0.2472, 0.4957], ["O", "4b", 0.499, 0.2494, 0.0033]]}}, "values": {"formation_energy_eV_per_atom": -2.361, "energy_above_hull_meV_per_atom": 34, "band_gap_eV": 0.0, "states_at_fermi_level_per_eV_per_atom": 0.11, "unenhanced_sommerfeld_coefficient_mJ_per_K2_per_mol_of_atoms": 0.25, "density_g_per_cm3": 5.22, "volume_Å3_per_atom": 11.01, "magnetic_order": "ferrimagnetic", "kind_of_order_is_decided_in_this_method": true, "net_moment_μB_per_formula_unit": 22.01, "dimensions_of_bonding": 3, "is_polar": true, "nearest_neighbours_Å": {"Fe–O": 1.87, "Mn–O": 1.88, "Ca–O": 2.41, "Sr–O": 2.48}, "neighbours": {"Sr1, Sr2, Sr3 and Sr4": "12 O at 2.48 to 2.99 Å [SrO₁₂ cuboctahedron]", "Ca1 and Ca2": "12 O at 2.41 to 3.00 Å [CaO₁₂ cuboctahedron]", "Mn1, Mn2 and Mn3": "6 O at 1.88 to 1.93 Å [MnO₆ octahedron]", "Fe1 and Fe3": "6 O at 1.91 to 1.96 Å [FeO₆ octahedron]", "Fe2": "6 O at 1.87 to 1.91 Å [FeO₆ octahedron]", "O1": "2 Mn at 1.93 Å (168° apart) and 4 Sr (1 at 2.50, 2 at 2.70 and 1 at 2.89 Å)", "O2": "2 Mn at 1.88 and 1.89 Å (167° apart), 1 Sr at 2.48 Å and 3 Ca (2 at 2.68 and 1 at 2.90 Å)", "O3": "2 Fe at 1.87 and 1.92 Å (164° apart), 3 Ca (1 at 2.44 and 2 at 2.72 Å) and 1 Sr at 2.99 Å", "O4": "2 Fe at 1.90 and 1.96 Å (167° apart) and 4 Sr (1 at 2.53, 2 at 2.69 and 1 at 2.89 Å)", "O5 and O10": "1 Mn at 1.89 to 1.90 Å, 1 Fe at 1.91 to 1.92 Å (Mn–O–Fe 167 to 171°), 2 Sr at 2.58 to 2.87 Å and 2 Ca at 2.52 to 2.79 Å", "O6": "2 Fe at 1.88 and 1.92 Å (171° apart), 2 Sr at 2.59 and 2.60 Å and 2 Ca at 2.80 and 2.81 Å", "O7": "2 Mn at 1.91 and 1.92 Å (171° apart), 3 Sr (2 at 2.59 and 1 at 2.78 Å) and 1 Ca at 2.75 Å", "O8 and O12": "1 Mn at 1.91 Å, 1 Fe at 1.92 to 1.93 Å (Mn–O–Fe 170 to 172°), 3 Sr at 2.59 to 2.86 Å and 1 Ca at 2.52 to 2.77 Å", "O9": "2 Fe at 1.91 and 1.94 Å (169° apart), 1 Ca at 2.54 Å and 3 Sr (1 at 2.59, 1 at 2.81 and 1 at 2.88 Å)", "O11": "2 Mn at 1.91 and 1.92 Å (168° apart), 2 Ca at 2.50 and 2.51 Å and 2 Sr at 2.85 and 2.86 Å", "O13": "1 Mn at 1.88 Å, 1 Fe at 1.91 Å (Mn–O–Fe 162°), 3 Ca (1 at 2.41, 1 at 2.68 and 1 at 3.00 Å) and 1 Sr at 2.73 Å", "O14": "1 Mn at 1.92 Å, 1 Fe at 1.93 Å (Mn–O–Fe 169°) and 4 Sr at 2.52 to 2.88 Å"}, "shortest_distances_of_other_pairs_Å": {"Ca–Mn": 3.25, "Ca–Fe": 3.28, "Sr–Mn": 3.28, "Sr–Fe": 3.28, "Mn–Mn": 3.74, "Mn–Fe": 3.74, "Fe–Fe": 3.75, "Sr–Ca": 3.77, "Sr–Sr": 3.78, "Ca–Ca": 3.78}, "lowest_mixture_of_other_formulas": [{"formula": "SrFeO3", "space_group": "Pm-3m", "share_of_atoms": 0.5, "formation_energy_eV_per_atom": -2.236, "structure_is_from": "the Materials Project"}, {"formula": "Ca2Mn3O8", "space_group": "C2/m", "share_of_atoms": 0.244, "formation_energy_eV_per_atom": -2.432, "structure_is_from": "the Materials Project"}, {"formula": "Ca2MnO4", "space_group": "I4_1/acd", "share_of_atoms": 0.131, "formation_energy_eV_per_atom": -2.784, "structure_is_from": "the Materials Project"}, {"formula": "SrMnO3", "space_group": "C222_1", "share_of_atoms": 0.125, "formation_energy_eV_per_atom": -2.551, "structure_is_from": "the Materials Project"}], "energy_above_that_mixture_meV_per_atom": 34}, "notes_on_the_results": {"notes": ["Through its 12 O, each Sr shares faces with 2 to 6 Sr, 0 to 4 Ca, 4 Mn and 4 Fe, and corners with 4 to 8 Sr and 4 to 8 Ca. Through its 12 O, Ca1 shares faces with 2 Sr, 4 Ca, 4 Mn and 4 Fe, and corners with 12 Sr. Through its 12 O, Ca2 shares faces with 4 Sr, 2 Ca, 4 Mn and 4 Fe, and corners with 8 Sr and 4 Ca. Through its 6 O, Mn1 shares faces with 5 Sr and 3 Ca, and corners with 6 Mn (Mn–O–Mn 167 to 171°). Through their 6 O, Mn2 and Mn3 each share faces with 5 Sr and 3 Ca, and corners with 2 Mn (Mn–O–Mn 167 to 171°) and 4 Fe. Through their 6 O, Fe1 and Fe3 each share faces with 5 Sr and 3 Ca, and corners with 4 Mn and 2 Fe (Fe–O–Fe 164 to 171°). Through its 6 O, Fe2 shares faces with 5 Sr and 3 Ca, and corners with 6 Fe (Fe–O–Fe 164 to 171°).", "No other structure of this formula was found to lie lower.", "Occupations of the d shells' natural orbitals, out of 1 for each spin, with U = 2.5 eV on Fe and 1.7 eV on Mn: Mn1, majority 0.99 × 3, 0.45 × 2 and minority 0.31 × 2, 0.16 × 3; Mn2, majority 0.99 × 3, 0.56, 0.49 and minority 0.28, 0.27, 0.14 × 3; Mn3, majority 0.99 × 3, 0.55, 0.49 and minority 0.28 × 2, 0.14 × 3; Fe1, majority 1.00 × 3, 0.89, 0.88 and minority 0.29, 0.28, 0.17, 0.16, 0.15. Other sites are left out.", "The electrons with a U may settle in several states, and this is the lowest that a search found in this cell.", "The crystal comes out as a metal with its U, which suits insulators: a U favours moments, and an order of charges or orbitals that would open a gap can be missed."]}, "run_times": {"relaxation_and_ground_state": ["The learned potential PET-OMat, first guess at the structure, which DFT may not use (40 atoms): 10 s on 4 vCPUs (AMD EPYC).", "r²SCAN+U single point, 80 runs: from 19 s (40 atoms, 18 k-points, spin-polarised, light settings) to 2.7 min (40 atoms, 200 k-points, spin-polarised) on 16 vCPUs (AMD EPYC), summing to 78 min.", "r²SCAN+U search for the lowest filling of the orbitals, 2 runs (40 atoms, 8 k-points, spin-polarised, light settings): 49 s to 13 min each on 4 vCPUs (AMD EPYC).", "r²SCAN+U relaxation, 3 runs (40 atoms, 96 k-points, spin-polarised): from 2.9 min (6 steps) to 3.3 min (5 steps) on 16 vCPUs (AMD EPYC), summing to 9.3 min.", "r²SCAN+U single point with band energies, 2 runs (40 atoms, 200 k-points, spin-polarised): 2.9 min (bands at 10 k-points) and 4.6 min (bands at 131 k-points) on 16 vCPUs (AMD EPYC).", "Together these used 26 vCPU-hours."]}}